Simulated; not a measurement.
{"material": "amorphous SiO₂/largely crystalline HfO₂ with an oxide layer of 75% Y and 25% Ge", "family": "dipole layers between amorphous silica and largely crystalline hafnia", "design": {"dopant": "Y", "codopant": "Ge", "share": 25}, "added_cations_1e14_per_cm2": {"Ge": 1.81, "Y": 5.44}, "method": "Learned potentials made this structure. NEP89 quenched the two films, and PET-MAD relaxed them, and then, with every mass set to 25 u, melted the middle of the stack at 5000 K, held it at 3200 K for 4.5 ps, cooled it to 1400 K in 9 ps and then to 100 K, and relaxed it. r²SCAN at 500 eV (PAW, Γ point, dipole correction) then relaxed it for up to 12 steps, towards 0.12 eV/Å. Atoms tagged 0 stayed where the potentials put them, and those tagged 2 moved as one body. The undoped stacks' and crystalline oxides' values were calculated beforehand in the DFT code, with the same PAW files. A threshold shift is the vacuum step of a blank, which is the same stack with a layer of HfO₂, less this stack's.", "check_against_measurements": "This method missed its check: for six elements, differences between mean shifts were 0.32 V off, where 0.25 was allowed and predicting no change gives 0.44. That supports a large change's direction, and not its size. The other quantities are unchecked. No measured shift was compared for Ge. Measured with Y alone, in other stacks: −0.14 V for 0.1 nm of its oxide, and −0.22 V for 0.7 nm (Zheng et al., IEEE Transactions on Electron Devices, 2022).", "limits": "There is no silicon channel, gate metal or fixed charge, and the layer was put at the interface by hand. The potentials have no explicit long-range electrostatics. PET-MAD's energies favour large dipoles more than r²SCAN's do, so it probably exaggerates differences between layers. The slab's free faces can set its gap. The melt's height is fixed by an assumed volume for each oxide, which the added thickness mostly repeats.", "note": "This is one small glass. Its step scatters from glass to glass by 0.6 to 1.2 V, depending on the layer, so only the mean of many is a prediction. A state's shares are as the DFT code divides it among the atoms, and another division would give other shares.", "zero_of_the_shifts": "The blank only adds HfO₂ to HfO₂, which should shift nothing, yet its vacuum step lies 0.26 ± 0.05 V from that of the stack with no layer, for an unknown cause. So the zero of these shifts is unsure by about that much, and those from the blank were mostly more negative than the measured ones.", "threshold_shift_of_all_cells_V": {"mean": -0.322, "standard_error": 0.075, "cells": 128, "mean_from_the_stack_with_no_layer": -0.057}, "r2SCAN": {"vacuum_step_hafnia_less_silica_eV": -1.151, "slab_gap_eV": 4.099, "highest_filled_state_shares": {"O": 0.94, "Si": 0.0, "Hf": 0.05, "Ge": 0.0, "Y": 0.0}, "lowest_empty_state_shares": {"O": 0.52, "Si": 0.01, "Hf": 0.39, "Ge": 0.02, "Y": 0.05}, "threshold_shift_V": -0.138, "largest_force_left_eV_per_angstrom": 0.19, "dopants": {"Ge": {"effective_coordination_number": 3.96, "oxygen_bond_angstrom": 1.757, "share_of_its_oxygens_on_Si": 0.12, "share_of_its_oxygens_on_Hf": 0.62}, "Y": {"effective_coordination_number": 5.49, "oxygen_bond_angstrom": 2.269, "share_of_its_oxygens_on_Si": 0.48, "share_of_its_oxygens_on_Hf": 0.59}}, "Si_O_Si_bridges": 42, "oxygens_on_one_Si": 12, "O_O_bonds": 0}, "structure_from_the_learned_potentials": {"cell_angstrom": [10.5, 10.5, 29.0], "elements": "O O O Si O Si Si Si Si O O O Si O O Si O O Si O Si O O Si O Si O Si O Si O O O O O Si O O Si O Si O O O O O O Si O O O O O O O Si O Si Si Si Si O Si O O O O O Si O O O O Hf O Hf Hf O O O O O O O O O Hf Hf O O O Hf O Hf O O O O Hf O Hf O O O Hf O Hf Hf O O O O Hf Hf Hf O Hf Hf O Hf O O O Hf Hf Hf O O O Hf O Hf O O O O O O O O Hf O O O O O Ge Y Y O Ge Y O O Y O O Y O O O O Y O O", "tags": "101001111001011111000011000010001111110101010010000100011110101101010100221221221222211121211122222122112111212212211112111122121221112121111222111111111111111111111", "positions_angstrom": [[2.912, 5.471, 10.023], [8.64, 5.703, 7.489], [1.87, 9.657, 9.012], [5.654, 4.928, 6.68], [6.681, 10.021, 8.789], [5.486, 0.551, 8.833], [0.478, 3.723, 11.889], [3.024, 6.742, 11.019], [1.653, 4.843, 9.221], [6.353, 4.644, 8.126], [8.553, 8.902, 7.371], [0.74, 2.16, 12.184], [1.719, 0.686, 8.47], [6.043, 1.207, 12.851], [7.652, 5.963, 11.698], [9.303, 9.894, 11.5], [4.299, 9.95, 8.601], [0.445, 10.049, 11.634], [2.967, 1.622, 5.901], [2.766, 3.223, 5.59], [8.082, 9.222, 8.868], [2.188, 3.916, 7.959], [7.674, 7.838, 9.714], [1.435, 0.883, 11.478], [8.873, 7.211, 5.342], [7.969, 4.474, 8.336], [9.904, 9.843, 5.33], [2.728, 4.519, 6.544], [9.418, 4.054, 12.223], [0.227, 0.651, 5.871], [0.451, 7.987, 6.712], [4.494, 1.259, 5.408], [6.875, 3.388, 11.662], [9.06, 10.042, 9.879], [8.456, 4.382, 9.828], [3.208, 8.778, 8.898], [1.627, 1.414, 9.928], [6.217, 8.071, 12.042], [8.563, 2.838, 5.948], [5.755, 4.265, 15.752], [8.208, 5.837, 5.918], [5.478, 1.414, 10.221], [2.876, 1.287, 7.495], [4.334, 2.978, 12.091], [8.455, 3.114, 7.562], [5.592, 3.574, 5.814], [1.49, 4.528, 12.911], [9.53, 8.482, 6.158], [0.432, 0.506, 7.487], [6.58, 5.996, 5.871], [1.726, 0.815, 5.209], [3.702, 8.006, 10.23], [4.114, 5.325, 6.805], [0.811, 6.047, 8.498], [7.326, 1.817, 5.533], [7.595, 7.542, 11.322], [4.367, 2.418, 14.895], [5.316, 2.721, 16.196], [5.03, 7.473, 12.99], [1.43, 6.865, 7.246], [5.678, 2.233, 11.631], [1.761, 5.754, 6.095], [8.077, 4.434, 11.386], [0.767, 4.082, 10.335], [8.563, 4.352, 5.263], [1.712, 7.206, 11.766], [5.712, 1.647, 7.647], [4.166, 6.306, 12.15], [5.797, 2.002, 6.076], [8.222, 6.292, 15.753], [2.737, 7.598, 7.876], [9.898, 2.016, 5.567], [8.233, 3.07, 21.978], [9.706, 10.068, 23.362], [4.418, 8.338, 19.416], [9.708, 3.069, 23.362], [1.869, 8.318, 22.259], [6.894, 8.279, 20.145], [0.502, 4.817, 23.73], [2.982, 6.568, 21.974], [6.576, 1.708, 16.234], [5.703, 6.57, 21.781], [8.561, 1.32, 23.791], [3.31, 4.819, 23.789], [8.231, 6.572, 21.978], [4.362, 2.842, 17.534], [5.412, 3.007, 19.569], [0.467, 6.647, 19.659], [0.502, 8.319, 23.733], [6.864, 3.253, 18.267], [5.702, 10.069, 21.781], [5.178, 9.292, 16.43], [4.4, 4.926, 19.232], [0.342, 3.127, 19.625], [0.456, 3.068, 21.774], [5.75, 1.318, 23.738], [2.984, 3.069, 21.974], [8.562, 8.321, 23.791], [4.456, 3.068, 23.364], [1.53, 8.345, 20.142], [7.12, 1.32, 22.266], [3.309, 1.32, 23.788], [1.672, 4.901, 20.04], [9.473, 8.548, 16.66], [7.121, 4.82, 22.264], [6.428, 9.655, 17.934], [5.402, 6.625, 19.701], [0.093, 10.132, 19.729], [0.453, 10.068, 21.775], [6.777, 4.847, 20.222], [0.454, 6.569, 21.776], [8.563, 4.821, 23.79], [6.317, 6.139, 15.986], [7.118, 8.32, 22.268], [1.871, 4.817, 22.259], [1.581, 1.237, 20.083], [5.503, 10.006, 19.739], [10.146, 6.58, 16.304], [6.754, 6.45, 18.12], [4.453, 10.068, 23.365], [9.079, 0.827, 16.257], [6.834, 1.308, 19.964], [4.349, 1.146, 19.498], [8.19, 4.81, 18.77], [1.87, 1.319, 22.258], [9.707, 6.569, 23.362], [0.877, 10.342, 17.783], [5.751, 4.818, 23.735], [1.233, 6.428, 17.712], [4.454, 6.567, 23.365], [5.706, 3.068, 21.78], [8.189, 8.282, 18.502], [9.342, 3.282, 18.048], [0.916, 6.997, 14.625], [3.309, 8.319, 23.787], [4.852, 7.379, 16.513], [0.501, 1.32, 23.73], [9.588, 8.25, 19.906], [1.611, 3.028, 18.028], [6.13, 9.751, 14.803], [8.217, 1.578, 18.172], [2.981, 10.069, 21.975], [8.23, 10.07, 21.978], [5.75, 8.319, 23.74], [5.656, 6.412, 14.07], [8.881, 8.356, 11.929], [1.337, 5.257, 14.516], [2.716, 4.808, 17.736], [1.624, 8.721, 13.275], [8.805, 10.154, 18.609], [10.342, 10.078, 16.352], [4.243, 0.47, 13.857], [9.633, 4.816, 20.095], [2.651, 0.298, 12.362], [2.699, 1.17, 18.024], [0.095, 4.724, 15.591], [9.593, 1.519, 19.774], [4.364, 4.388, 13.704], [2.9, 4.973, 15.251], [3.685, 0.011, 16.262], [3.961, 8.575, 13.531], [0.712, 9.902, 14.885], [7.661, 0.719, 14.39], [8.658, 0.398, 12.533], [9.279, 6.469, 18.213]]}, "structure_after_r2SCAN": {"cell_angstrom": [10.5, 10.5, 29.0], "elements": "O O O Si O Si Si Si Si O O O Si O O Si O O Si O Si O O Si O Si O Si O Si O O O O O Si O O Si O Si O O O O O O Si O O O O O O O Si O Si Si Si Si O Si O O O O O Si O O O O Hf O Hf Hf O O O O O O O O O Hf Hf O O O Hf O Hf O O O O Hf O Hf O O O Hf O Hf Hf O O O O Hf Hf Hf O Hf Hf O Hf O O O Hf Hf Hf O O O Hf O Hf O O O O O O O O Hf O O O O O Ge Y Y O Ge Y O O Y O O Y O O O O Y O O", "tags": "101001111001011111000011000010001111110101010010000100011110101101010100221221221222211121211122222122112111212212211112111122121221112121111222111111111111111111111", "positions_angstrom": [[2.968, 5.436, 9.948], [8.64, 5.703, 7.489], [1.92, 9.68, 9.052], [5.654, 4.928, 6.68], [6.681, 10.021, 8.789], [5.497, 0.556, 8.82], [0.468, 3.801, 11.832], [3.092, 6.759, 10.859], [1.661, 4.845, 9.198], [6.353, 4.644, 8.126], [8.553, 8.902, 7.371], [0.73, 2.248, 12.157], [1.719, 0.686, 8.47], [5.95, 1.199, 12.842], [7.639, 6.004, 11.694], [9.296, 9.956, 11.452], [4.316, 9.972, 8.508], [0.425, 10.184, 11.55], [2.967, 1.622, 5.901], [2.766, 3.223, 5.59], [8.082, 9.222, 8.868], [2.188, 3.916, 7.959], [7.746, 7.817, 9.672], [1.439, 1.006, 11.416], [8.873, 7.211, 5.342], [7.969, 4.474, 8.336], [9.904, 9.843, 5.33], [2.728, 4.519, 6.544], [9.426, 4.144, 12.209], [0.227, 0.651, 5.871], [0.451, 7.987, 6.712], [4.494, 1.259, 5.408], [6.87, 3.411, 11.723], [9.048, 10.085, 9.842], [8.416, 4.376, 9.838], [3.253, 8.801, 8.842], [1.579, 1.498, 9.861], [6.274, 8.207, 11.888], [8.563, 2.838, 5.948], [5.986, 4.428, 15.281], [8.208, 5.837, 5.918], [5.517, 1.41, 10.204], [2.876, 1.287, 7.495], [4.329, 3.051, 11.935], [8.455, 3.114, 7.562], [5.592, 3.574, 5.814], [1.54, 4.644, 12.73], [9.53, 8.482, 6.158], [0.432, 0.506, 7.487], [6.58, 5.996, 5.871], [1.726, 0.815, 5.209], [3.838, 8.005, 10.112], [4.114, 5.325, 6.805], [0.811, 6.047, 8.498], [7.326, 1.817, 5.533], [7.655, 7.574, 11.279], [4.409, 2.556, 14.765], [5.498, 2.974, 15.895], [5.051, 7.639, 12.794], [1.43, 6.865, 7.246], [5.662, 2.233, 11.61], [1.761, 5.754, 6.095], [8.061, 4.463, 11.398], [0.728, 4.105, 10.27], [8.563, 4.352, 5.263], [1.744, 7.272, 11.49], [5.712, 1.647, 7.647], [4.23, 6.393, 12.014], [5.797, 2.002, 6.076], [8.332, 6.57, 15.458], [2.737, 7.598, 7.876], [9.898, 2.016, 5.567], [8.475, 3.538, 21.537], [9.949, 10.537, 22.922], [4.707, 8.845, 18.727], [9.951, 3.537, 22.922], [2.112, 8.787, 21.818], [7.105, 8.738, 19.73], [0.745, 5.285, 23.289], [3.225, 7.037, 21.534], [6.75, 1.959, 15.99], [5.946, 7.039, 21.34], [8.804, 1.788, 23.35], [3.552, 5.287, 23.348], [8.473, 7.04, 21.538], [4.626, 3.273, 17.244], [5.663, 3.48, 19.153], [0.699, 7.134, 19.223], [0.744, 8.788, 23.292], [7.12, 3.736, 17.829], [5.944, 10.537, 21.341], [5.008, 9.177, 16.541], [4.646, 5.346, 18.925], [0.596, 3.598, 19.178], [0.698, 3.536, 21.334], [5.993, 1.787, 23.297], [3.227, 3.537, 21.533], [8.804, 8.789, 23.35], [4.698, 3.536, 22.924], [1.781, 8.799, 19.697], [7.362, 1.788, 21.826], [3.551, 1.788, 23.347], [1.914, 5.393, 19.609], [9.638, 8.979, 16.152], [7.363, 5.288, 21.824], [6.638, 9.977, 17.466], [5.633, 7.068, 19.259], [0.266, 10.602, 19.303], [0.696, 10.536, 21.335], [7.029, 5.328, 19.784], [0.696, 7.038, 21.335], [8.805, 5.29, 23.349], [6.437, 6.306, 15.712], [7.36, 8.789, 21.827], [2.114, 5.286, 21.818], [1.806, 1.71, 19.661], [5.846, 10.542, 19.294], [10.275, 6.948, 15.915], [6.991, 6.929, 17.729], [4.696, 10.537, 22.925], [9.295, 1.205, 15.819], [7.101, 1.752, 19.499], [4.602, 1.593, 19.147], [8.46, 5.268, 18.359], [2.113, 1.788, 21.818], [9.949, 7.038, 22.921], [1.051, 10.808, 17.388], [5.993, 5.287, 23.294], [1.428, 6.883, 17.275], [4.696, 7.036, 22.924], [5.948, 3.536, 21.34], [8.387, 8.747, 18.054], [9.61, 3.751, 17.616], [1.072, 7.215, 14.282], [3.551, 8.787, 23.346], [4.731, 7.166, 16.511], [0.744, 1.788, 23.289], [9.809, 8.734, 19.464], [1.888, 3.518, 17.627], [5.964, 9.652, 14.854], [8.483, 2.052, 17.683], [3.224, 10.538, 21.534], [8.473, 10.538, 21.537], [5.992, 8.787, 23.299], [5.688, 6.668, 13.922], [8.94, 8.395, 11.887], [1.448, 5.458, 14.277], [3.002, 5.354, 17.36], [1.716, 8.845, 12.944], [8.977, 10.62, 18.184], [10.595, 10.49, 15.919], [4.13, 0.504, 13.922], [9.878, 5.274, 19.683], [2.708, 0.418, 12.191], [2.911, 1.627, 17.696], [0.17, 5.04, 15.343], [9.822, 1.989, 19.326], [4.475, 4.514, 13.457], [3.025, 5.195, 14.964], [3.753, 0.111, 16.203], [3.948, 8.71, 13.263], [1.117, 10.258, 14.562], [7.553, 0.585, 14.341], [8.6, 0.424, 12.478], [9.501, 6.945, 17.826]]}, "run_times": ["melt and quench of 2 cells with the learned potential PET-MAD, 64 runs (165 atoms): 2,286 to 6,324 s each on 4 vCPUs (AMD EPYC, Intel Xeon).", "r²SCAN relaxation, 128 runs (165 atoms): 93 to 1,275 s each on 16 vCPUs (AMD EPYC, Intel Xeon).", "HSE06 single point, 4 runs (165 atoms): 415 to 929 s each on 16 vCPUs (AMD EPYC, Intel Xeon)."]}